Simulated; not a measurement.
{"formula": "Sr3CaCu4O8", "space_group": "Pmmm", "property": "surface energy and band edges", "of": {"face": "(0 1 0)", "terminations": ["Sr3CaO4, with Cu4O4 at 1.95 Å beneath it as cut", "Cu4O4, with Sr3CaO4 at 1.95 Å beneath it as cut"]}, "method": {"name": "r²SCAN on a slab, with HSE06 for the band edges that are marked so", "program": "dft", "known_error": "Magnets with a gap are untested, and on ten faces of other crystals ionisation energies were on average 0.8 eV too low in r²SCAN and 0.4 eV off in HSE06, and up to 1.7 and 1.1 too low."}, "notes": ["The slab was started in the crystal's magnetic order, and no other was tried at the face.", "The band edges given are the crystal's own.", "The surface stress is rough: in our test on one face of a metal, it went from 0.8 to 1.9 N/m with the mesh and the thickness.", "The moments are sizes, for each element's outermost atoms, however deep those lie. Each is within a sphere whose radius is about 0.4 of its atom's shortest bond, so a change in that bond at the face changes the value by that alone.", "The cut breaks 11.4 Sr–O (2.58 Å), 7.6 Cu–O (1.95 Å) and 3.8 Ca–O (2.58 Å) bonds per nm², for the two new faces together.", "The slab's two sides differ, so its energy and stress are their means, and any pair of numbers is in the order of the terminations.", "The slab's atoms weren't shaken in DFT, so any distortion that orders the orbitals at the face may have been missed. In our tests with a U on six faces whose ions have a choice of orbitals, shaking lowered two surface energies, by 12 and 23%.", "The slab is bare and stoichiometric. A learned potential (PET-OMat) chose its cut and starting positions, from which r²SCAN relaxed it, with its middle held. A reconstruction may have been missed.", "The remaining notes are on the crystal's structure and ground state.", "r²SCAN can choose the wrong magnetic order, or give one to a crystal that really has none."], "caution": "Some of these results are doubtful; see the notes after them.", "structure": {"cell": {"a": 3.372, "b": 3.901, "c": 15.558}, "sites": [["Sr", "1a", 0, 0, 0], ["Sr", "2q", 0, 0, 0.2527], ["Ca", "1c", 0, 0, 0.5], ["Cu", "2t", 0.5, 0.5, 0.1262], ["Cu", "2t", 0.5, 0.5, 0.3777], ["O", "1f", 0.5, 0.5, 0], ["O", "1h", 0.5, 0.5, 0.5], ["O", "2s", 0.5, 0, 0.1266], ["O", "2s", 0.5, 0, 0.3818], ["O", "2t", 0.5, 0.5, 0.2524]], "relaxed_in": "r²SCAN", "starting_structure": "a calculated one from the Materials Project", "slab": {"atoms": 160, "thickness_A": 19.5, "surface_cell": {"a": 6.74, "b": 15.56, "gamma": 90.0}}}, "values": {"mean_surface_energy_J_per_m2": 1.2, "ionisation_energy_eV": [2.8, 5.97], "electron_affinity_eV": [2.68, 5.85], "ionisation_energy_hse06_eV": [3.95, 6.26], "electron_affinity_hse06_eV": [1.77, 4.08], "work_function_eV": [2.69, 5.87], "mean_tensile_surface_stress_averaged_over_directions_N_per_m": 2.4, "outer_atoms_move_out_from_slab_middle_A": [{"O": -0.01, "Sr": -0.07, "Ca": -0.25}, {"Cu": -0.06, "O": {"least": -0.08, "greatest": 0.04}}], "moment_within_spheres_of_topmost_atoms_μB": [{"Cu": 0.43}, {"Cu": 0.43}], "their_moment_within_spheres_in_the_crystal_μB": [{"Cu": 0.46}, {"Cu": 0.46}]}, "ground_state": {"method": "r²SCAN", "program": "dft", "energy_above_hull_meV_per_atom": 17, "magnetic_order": "antiferromagnetic"}, "notes_on_the_results": {"notes": ["The slab has next to no gap. That may be because its faces have states of their own or charge passes between them, but also because its d or f electrons have filled other orbitals than in the crystal, so all its values are doubtful.", "HSE06 was run on a mesh that is coarse for a slab with no gap, so its band edges are less sure.", "HSE06 changes the step in potential across the face by 0.7 eV, far more than usual, so its band edges are less sure.", "Another cut of this face gives 1.08 J/m².", "The remaining notes are on the crystal's structure and ground state.", "Without a U, the gap in r²SCAN of a compound with moments on an open d shell can be several times too narrow."]}, "run_times": {"this_property": ["The learned potential PET-OMat, first guess at the structure, which DFT may not use (32 atoms): 11 s on 4 vCPUs (AMD EPYC).", "The learned potential PET-OMat, screening and relaxations of candidate slabs, 6 runs: from 14 s (at most 96 atoms) to 7.2 min (at most 195 atoms, 8 faces) on 16 vCPUs (AMD EPYC), summing to 18 min.", "r²SCAN single point, 29 runs (spin-polarised): from 16 s (32 atoms, 16 k-points, cell with vacuum) to 19 min (224 atoms, 6 k-points, cell with vacuum) on 16 vCPUs (AMD EPYC), summing to 2.2 h.", "r²SCAN single point (224 atoms, 22 k-points, spin-polarised, cell with vacuum): 17 min on 32 vCPUs (Intel Xeon).", "r²SCAN relaxation in a fixed cell, 16 runs (spin-polarised, cell with vacuum): from 32 s (32 atoms, 25 k-points, 5 steps) to 26 min (160 atoms, 5 k-points, 7 steps) on 16 vCPUs, summing to 88 min.", "r²SCAN relaxation in a fixed cell (224 atoms, 5 k-points, spin-polarised, cell with vacuum, 6 steps): 13 min on 32 vCPUs (AMD EPYC).", "r²SCAN single point with band energies, 6 runs (spin-polarised): from 16 s (32 atoms, 50 k-points, bands at 1 k-point) to 46 min (224 atoms, 6 k-points, bands at 14 k-points, cell with vacuum) on 16 vCPUs (AMD EPYC), summing to 97 min.", "r²SCAN single point with band energies (32 atoms, 16 k-points, bands at 1 k-point, spin-polarised): 26 s on 4 vCPUs (AMD EPYC).", "HSE06 single point with band energies (32 atoms, 16 k-points, bands at 6 k-points, spin-polarised): 64 s on 16 vCPUs (AMD EPYC).", "HSE06 single point, 4 runs (spin-polarised, cell with vacuum): from 2.8 min (32 atoms, 16 k-points) to 24 min (96 atoms, 6 k-points) on 16 vCPUs (AMD EPYC), summing to 53 min.", "Together these used 119 vCPU-hours.", "These runs were for 6 cuts of its faces together."]}}